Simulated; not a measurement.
{"formula": "Bi2MgInO6", "space_group": "R3", "property": "magnetocrystalline anisotropy and orbital moments", "method": {"name": "r²SCAN with spin–orbit coupling", "program": "dft", "known_error": "Our tests hardly cover such a crystal, and so don't give its error."}, "notes": ["These values belong to the calculated collinear order, which may well not be the real one, and another order would have others.", "The finest k-mesh has 343 points, with a smearing of 0.05 eV.", "The anisotropy is for 0 K, and includes the dipolar energy.", "An element's sites are numbered as they come in the structure.", "The remaining notes are on the crystal's structure and ground state.", "The gap of an oxide of Zn, Cd, In or tetravalent Sn in r²SCAN is often half the real one.", "r²SCAN can choose the wrong magnetic order, or give one to a crystal that really has none."], "caution": "Some of these results are doubtful; see the notes after them.", "values": {"spin_magnetisation_T": 0.09}, "structure": {"cell": {"a": 5.666, "c": 14.565}, "sites": [["Bi", "3a", 0, 0, 0], ["Bi", "3a", 0, 0, 0.4911], ["Mg", "3a", 0, 0, 0.7106], ["In", "3a", 0, 0, 0.2133], ["O", "9b", 0.063, 0.6969, 0.2771], ["O", "9b", 0.0782, 0.3586, 0.7733]], "relaxed_in": "r²SCAN", "starting_structure": "a calculated one from the Alexandria database"}, "ground_state": {"method": "r²SCAN", "program": "dft", "energy_above_hull_meV_per_atom": 85, "magnetic_order": "ferromagnetic", "kind_of_order_is_decided_in_this_method": false}, "notes_on_the_results": {"notes": ["These values may be far off, even in sign, since it is an insulator in which Bi's moment isn't that of a d shell.", "The anisotropy is from self-consistent runs with spin–orbit coupling, since second variation fails for it. In r²SCAN, without the coupling, the spin moments within atomic spheres are Bi1 0.10, O1 0.18, O2 0.08 μB. The magnetic atoms are taken to be those of Bi1 and O1. Without spin–orbit coupling, and on a rough k-mesh, the gap is about 0.3 eV. With the coupling, the narrowest in the self-consistent runs is 0.27 eV.", "The spins come out lying in the plane at right angles to c. Along c they cost 0.0141 meV per magnetic atom more, so K = −0.067 MJ/m³. K is less than semilocal functionals usually miss by in an insulator, so which direction is easier isn't settled.", "No orbital moments are given, since they come from second variation, which fails for this crystal.", "The anisotropy field 2|K|/M would be 1.94 T, but no field, magnetic hardness or energy product is given as a value, since K's sign isn't settled.", "In the self-consistent runs the spins cant by up to 4°.", "The remaining notes are on the crystal's structure and ground state.", "The magnetic order is undecided, since the lowest states are too close to rank with confidence.", "The gap depends on the order: in r²SCAN and on the same k-points, another state, with opposed spins and no net moment, has a gap that is 0.08 eV wider.", "By the formula's charges, its Bi has a partly filled s shell, so in the real crystal those ions may split into two valences, and have no moments. In our tests the lowest forms of BaBiO₃, SrBiO₃ and BiO₂ had two Bi sites and no moments."]}, "run_times": {"this_property": ["r²SCAN single point with force-theorem magnetic anisotropy, stopped by an error (10 atoms, 5×5×5 k-mesh, spin-polarised): 19 s on 16 vCPUs (AMD EPYC).", "r²SCAN single point (10 atoms, 5×5×5 k-mesh, spin-polarised): 14 s on 4 vCPUs (Intel Xeon).", "pymatgen, Ewald sums of magnetic dipoles: 1 s on 4 vCPUs (Intel Xeon).", "r²SCAN+SOC single point, 6 runs (10 atoms): from 60 s (5×5×5 k-mesh) to 4.4 min (7×7×7 k-mesh) on 16 vCPUs, summing to 15 min.", "Together these used 4.2 vCPU-hours."]}}